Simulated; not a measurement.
{"formula": "HfNb3S6", "space_group": "P6_322", "property": "electric field gradients and quadrupole couplings", "method": {"name": "r²SCAN", "program": "dft", "known_error": "These runs use the DFT code's usual PAW data, as the ground state did."}, "notes": ["The gradients are for atoms at rest. Vzz is the tensor's principal value of largest size. A coupling is the size of eQVzz/h, for the isotope's tabulated quadrupole moment Q (Stone, IAEA, INDC(NDS)-0833, 2021). A site's number counts its element's sites in the structure's order.", "Spin–orbit coupling is left out, which can move the gradients at and beside Hf. In our tests it moved some heavy elements' by next to nothing, and Bi's in Bi₂Se₃ by over half.", "The remaining notes are on the crystal's structure and ground state.", "r²SCAN can give a metal moments that are too large, or that the real one lacks, and can choose the wrong order."], "caution": "Some of these results are doubtful; see the notes after them.", "structure": {"cell": {"a": 5.801, "c": 12.9}, "sites": [["Hf", "2c", "1/3", "2/3", 0.25], ["Nb", "2a", 0, 0, 0], ["Nb", "4f", "1/3", "2/3", 0.5017], ["S", "12i", 0.0003, 0.3324, 0.877]], "relaxed_in": "r²SCAN", "starting_structure": "a guess, made by putting other elements into another crystal's structure, and relaxing or resizing it with learned potentials"}, "values": {"sites": {"Hf": {"Vzz_1e21_V_per_m2": -16.6, "asymmetry": 0.19, "isotope": "177Hf", "quadrupole_coupling_size_MHz": 1355, "highest_NQR_line_MHz": 289}, "Nb1": {"Vzz_1e21_V_per_m2": -2.84, "asymmetry": 0.03, "Vzz_axis": "along c", "isotope": "93Nb", "quadrupole_coupling_size_MHz": 22.0, "highest_NQR_line_MHz": 3.66}, "Nb2": {"Vzz_1e21_V_per_m2": -3.95, "asymmetry": 0.07, "Vzz_axis": "along c", "isotope": "93Nb", "quadrupole_coupling_size_MHz": 30.6, "highest_NQR_line_MHz": 5.1}, "S": {"Vzz_1e21_V_per_m2": 1.81, "asymmetry": 0.21, "isotope": "33S", "quadrupole_coupling_size_MHz": 3.04, "highest_NQR_line_MHz": 1.53}}}, "ground_state": {"method": "r²SCAN", "program": "dft", "energy_above_hull_meV_per_atom": 23, "magnetic_order": "ferromagnetic"}, "notes_on_the_results": {"notes": ["At Hf and S, a coarser mesh of k-points may change the gradient by up to a quarter, or by 0.04 × 10²¹ V/m² where it is small.", "The gradients are those of the magnetic state, whose order, uneven filling of the orbitals or slight distortion can give a site a gradient or an asymmetry that the structure's symmetry forbids. Where it makes a site's atoms differ, the largest is given. Vzz runs from +1.72 to +1.81 at S. An NQR line leaves out the hyperfine field of that order, which would split it."]}, "run_times": {"this_property": ["r²SCAN single point with electric field gradients (20 atoms, 605 k-points, spin-polarised): 3.8 min on 16 vCPUs (Intel Xeon).", "r²SCAN single point with electric field gradients on a coarser k-mesh as a check (20 atoms, 240 k-points, spin-polarised): 86 s on 16 vCPUs (Intel Xeon).", "Together these used 83 vCPU-minutes."]}}